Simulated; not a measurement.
{"formula": "CdIn4As4Se", "space_group": "R3m", "property": "orbital make-up of the electronic states", "method": {"name": "r²SCAN+rVV10, with Löwdin's projections of the states", "program": "our DFT code", "known_error": "In our tests on 61 crystals, our DFT code and VASP agreed within 0.05 eV on a centre and 1 point on a share nine times in ten, but another choice of orbitals often changes a share by 10 to 60% of itself, and typically moves a centre by 0.1 eV, or by 0.3 for an early metal's d and 0.7 for a metal's p."}, "notes": ["Our DFT code projects the states on free atoms' orbitals, made orthogonal by Löwdin's method, and our own script averages over energy, so counts and shares are approximate.", "A shell's centre is the mean energy of the middle 80% of its filled states, over all its element's atoms, and its marks are the means around their 10% and 90% points. Its count includes its share of the bonds, so a formally empty shell has one too.", "In our tests against measurement (in arXiv:1505.05245 and arXiv:2007.11150), r²SCAN put the d states of Zn and Cd 1.6 to 3.2 eV too high.", "Energies are from the valence-band top, and states are counted down to −17 eV. A shell may have gaps between its marks, so its centre is a mean and needn't be a level. Weight in a distant band can pull a mark far out, and the centre too.", "The shares of the highest filled and the lowest empty state are means over any states that are degenerate with them. Those within 0.3 eV can differ, since a flatter band nearby can outweigh that state.", "The rest of the states lies in shells that aren't named, such as most elements' outer s, or in no orbital, as between the atoms. Most metals' empty p shells aren't projected on, so their neighbours' counts and shares take in part of that weight.", "These states are calculated without spin–orbit coupling, which would split In 5p and Se 4p."], "caution": "Some of these results are doubtful; see the notes after them.", "structure": {"cell": {"a": 4.3, "c": 52.848}, "sites": [["Cd", "3a", 0, 0, 0], ["In", "3a", 0, 0, 0.1983], ["In", "3a", 0, 0, 0.3986], ["In", "3a", 0, 0, 0.5978], ["In", "3a", 0, 0, 0.7984], ["As", "3a", 0, 0, 0.049], ["As", "3a", 0, 0, 0.2484], ["As", "3a", 0, 0, 0.4488], ["As", "3a", 0, 0, 0.8486], ["Se", "3a", 0, 0, 0.6474]], "relaxed_in": "r²SCAN+rVV10", "starting_structure": "a calculated one, made by putting other elements into a structure from the Materials Project or the Crystallography Open Database and relaxing it with the learned potential PET-OMat"}, "values": {"filled_shells": {"Cd 4d": {"electrons_per_atom": 10.0, "centre_eV": -8.51, "lower_mark_eV": -8.7, "upper_mark_eV": -8.3}, "In 5s": {"electrons_per_atom": 1.0, "centre_eV": -5.94, "lower_mark_eV": -11.1, "upper_mark_eV": -3.2}, "In 5p": {"electrons_per_atom": 1.7, "centre_eV": null, "lower_mark_eV": null, "upper_mark_eV": -1.2}, "As 4s": {"electrons_per_atom": 1.5, "centre_eV": -10.63, "lower_mark_eV": -12.3, "upper_mark_eV": -7.0}, "As 4p": {"electrons_per_atom": 3.8, "centre_eV": -2.52, "lower_mark_eV": -5.5, "upper_mark_eV": -0.9}, "Se 4p": {"electrons_per_atom": 5.0, "centre_eV": -2.9, "lower_mark_eV": -5.4, "upper_mark_eV": -1.4}}, "shares_within_0.3_eV_of_the_valence_band_top_percent": {"As 4p": 80, "In 5p": 11, "Se 4p": 4, "the rest": 3}, "shares_within_0.3_eV_of_the_conduction_band_bottom_percent": {"In 5s": 40, "As 4s": 23, "As 4p": 16, "Se 4p": 2, "In 5p": 2, "the rest": 16}, "shares_of_the_highest_filled_state_percent": {"As 4p": 85, "In 5p": 10, "Se 4p": 2, "the rest": 2}, "shares_of_the_lowest_empty_state_percent": {"In 5s": 49, "As 4s": 29, "As 4p": 4, "the rest": 19}}, "ground_state": {"method": "r²SCAN+rVV10", "program": "our DFT code", "energy_above_hull_meV_per_atom": 8, "magnetic_order": "none"}, "notes_on_the_results": {"notes": ["Part of In 5p lies far down, among the s bands, which pull its lower mark down to −11.0 eV, and can pull its centre too, which comes out at −4.27 eV, so neither is given as a value.", "At the conduction-band bottom the band is so light that few k-points lie near it, so the shares within 0.3 eV of it may be off by 10 points.", "The remaining notes are on the crystal's structure and ground state.", "In r²SCAN+rVV10, a gap as narrow as this crystal's is often half the real one, or less."]}, "run_times": {"this_property": ["Our DFT code, r²SCAN+rVV10 single point with density of states (10 atoms, 8×8×8 k-mesh, 15×15×15 k-mesh for the density of states): 2.2 min on 16 vCPUs (AMD EPYC)."]}}